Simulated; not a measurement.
{"formula": "MnCo3Al4", "space_group": "P4/mmm", "property": "magnetic ground state among collinear orders", "method": {"name": "r²SCAN", "program": "dft", "known_error": "On metals of V to Ni other than oxides and halides in our tests, it told rightly whether a magnet has a net moment or is an antiferromagnet in 82 of 96, made strong magnets' net moments 14% too large on average, and gave moments to 13 of 22 that have no magnetic order. Its competing phases and elements may have used one too. Put on one zero, their energies agreed within 0.13 meV per atom in nine of ten, but about one magnetic run in fifty ended in another state."}, "notes": ["The moments are spins alone, and a site's is that within a sphere whose radius is about 0.4 of its atom's shortest bond.", "A label such as Co1 counts that element's sites, in the structure's order.", "Moments that are too large can reverse the polarisation's sign, as they do in iron.", "r²SCAN puts the magnetic metals Cr, Fe and Co too low in energy beside many of their compounds, so one that has been made can seem unstable, most of all where that element is among its competing phases.", "In our tests r²SCAN made most magnetic metals' net moments too large, a few by over half. A weak moment can be several times too large, and even a large one may not be real."], "caution": "Some of these results are doubtful; see the notes after them.", "structure": {"cell": {"a": 2.859, "c": 11.612}, "sites": [["Mn", "1a", 0, 0, 0], ["Co", "1b", 0, 0, 0.5], ["Co", "2g", 0, 0, 0.2583], ["Al", "2h", 0.5, 0.5, 0.1412], ["Al", "2h", 0.5, 0.5, 0.3798]], "relaxed_in": "r²SCAN", "starting_structure": "a calculated one from the Alexandria database"}, "values": {"magnetic_order": "ferrimagnetic", "kind_of_order_is_decided_in_this_method": true, "net_moment_μB_per_formula_unit": 1.97, "magnetisation_T": 0.24, "site_moments_μB": {"Mn": 2.78, "Co1": 0.53, "Co2": -0.68}, "spin_polarisation_at_fermi_level_percent": -11, "list_of_orders": [{"order": "parallel spins on Mn with Co2 opposed", "energy_meV_per_magnetic_atom": 0}, {"order": "spins opposed in none of the Mn–Mn pairs at 2.86 Å and all at 11.61 Å", "energy_meV_per_magnetic_atom": 8.0}, {"order": "parallel spins on Mn with Co1 and Co2 opposed", "energy_meV_per_magnetic_atom": 30}, {"order": "parallel spins on Mn with Co1 opposed", "energy_meV_per_magnetic_atom": 41}, {"order": "spins opposed in all of the Mn–Mn pairs at 2.86 Å and none at 11.61 Å", "energy_meV_per_magnetic_atom": 56}]}, "ground_state": {"method": "r²SCAN", "program": "dft", "energy_above_hull_meV_per_atom": 13}, "notes_on_the_results": {"notes": ["By their coarse meshes of k-points, the list's energies can be several meV off.", "The polarisation is averaged over about 0.1 eV, and is negative since it favours the minority spin.", "Spins are opposed in all of the Co1–Co2 pairs at 2.81 Å and in none of the Co1–Co1 pairs at 2.86 Å.", "This is the lowest state found from 15 collinear starts. The list's distances and energies, per Mn or Co atom, are from rougher runs with fewer k-points, on the structure relaxed from parallel spins. With the two compared states relaxed and with the full k-points, the best other state whose large spins aren't parallel lies 5.6 meV per Mn or Co atom higher. The list leaves out further states, from +61 up."]}}